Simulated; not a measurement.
{"formula": "SrCr5S8", "space_group": "Cm", "property": "magnetic ground state among collinear orders", "method": {"name": "r²SCAN", "program": "dft", "known_error": "On metals of V to Ni other than oxides and halides in our tests, it told rightly whether a magnet has a net moment or is an antiferromagnet in 82 of 96, made strong magnets' net moments 14% too large on average, and gave moments to 13 of 22 that have no magnetic order. Its competing phases and elements may have used any of our builds. Put on one zero, their energies agreed within 0.13 meV per atom in nine of ten, but about one magnetic run in fifty ended in another state."}, "notes": ["The moments are spins alone, and a site's is that within a sphere whose radius is about 0.4 of its atom's shortest bond.", "A label such as Cr1 counts that element's sites, in the structure's order.", "The polarisation is averaged over about 0.1 eV.", "In our tests r²SCAN made most magnetic metals' net moments too large, a few by over half. A weak moment can be several times too large, and even a large one may not be real.", "Without a U, r²SCAN can turn an insulating sulfide or selenide with moments into a metal, as r²SCAN did GaV₄S₈ in our tests, though most such metals had no gap in HSE06 either.", "r²SCAN's large moments on Cr made several metals' volumes over 5% too large in our tests."], "caution": "Some of these results are doubtful; see the notes after them.", "values": {"magnetic_order": "ferrimagnetic", "kind_of_order_is_decided_in_this_method": false, "net_moment_μB_per_formula_unit": 4.0, "magnetisation_T": 0.18, "site_moments_μB": {"Cr1": 3.04, "Cr2": 2.89, "Cr3": -2.58, "Cr4": -2.55, "Cr5": 2.82, "S2": -0.05, "S7": -0.1}, "spin_polarisation_at_fermi_level_percent": 96, "whole_band_gap_of_the_insulating_spin_eV": 1.39, "list_of_orders": [{"order": "the ground state's order (spins opposed in all of the Cr4–Cr5 pairs at 2.98 Å, none of the Cr1–Cr2 pairs at 3.03 Å, all of the Cr2–Cr4 pairs at 3.27 Å, all of the Cr1–Cr3 pairs at 3.36 Å, none of the Cr3–Cr4 pairs at 4.28 Å, all of the Cr4–Cr5 pairs at 4.63 Å and none of the Cr1–Cr2 pairs at 4.67 Å)", "energy_meV_per_magnetic_atom": -32}, {"order": "spins opposed in all of the Cr4–Cr5 pairs at 2.98 Å, none of the Cr1–Cr2 pairs at 3.03 Å, all of the Cr2–Cr4 pairs at 3.27 Å, none of the Cr1–Cr3 pairs at 3.36 Å, all of the Cr3–Cr4 pairs at 4.28 Å, all of the Cr4–Cr5 pairs at 4.63 Å and none of the Cr1–Cr2 pairs at 4.67 Å", "energy_meV_per_magnetic_atom": -19.8}, {"order": "spins opposed in none of the Cr4–Cr5 pairs at 2.98 Å, none of the Cr1–Cr2 pairs at 3.03 Å, none of the Cr2–Cr4 pairs at 3.27 Å, all of the Cr1–Cr3 pairs at 3.36 Å, all of the Cr3–Cr4 pairs at 4.28 Å, none of the Cr4–Cr5 pairs at 4.63 Å and none of the Cr1–Cr2 pairs at 4.67 Å", "energy_meV_per_magnetic_atom": -11.8}, {"order": "parallel spins", "energy_meV_per_magnetic_atom": 0}]}, "structure": {"cell": {"a": 17.784, "b": 3.552, "c": 8.408, "beta": 106.62}, "sites": [["Sr", "2a", 0, 0, 0], ["Cr", "2a", 0.1325, 0, 0.4738], ["Cr", "2a", 0.1852, 0, 0.8495], ["Cr", "2a", 0.478, 0, 0.5098], ["Cr", "2a", 0.774, 0, 0.1764], ["Cr", "2a", 0.8223, 0, 0.5458], ["S", "2a", 0.053, 0, 0.6645], ["S", "2a", 0.2428, 0, 0.3588], ["S", "2a", 0.3135, 0, 0.0298], ["S", "2a", 0.4005, 0, 0.7081], ["S", "2a", 0.552, 0, 0.3092], ["S", "2a", 0.6441, 0, 0.0028], ["S", "2a", 0.713, 0, 0.6645], ["S", "2a", 0.9021, 0, 0.3633]], "relaxed_in": "r²SCAN", "starting_structure": "a calculated one from the Alexandria database"}, "ground_state": {"method": "r²SCAN", "program": "dft", "energy_above_hull_meV_per_atom": 35}, "notes_on_the_results": {"notes": ["By their coarse meshes of k-points, the list's energies can be several meV off.", "The magnetic order is undecided, since the lowest states are too close to rank with confidence. One of them has opposed spins and no net moment, and the values are for another. Spins are opposed in all of the Cr4–Cr5 pairs at 2.98 Å and in none of the Cr1–Cr2 pairs at 3.03 Å.", "This is the lowest state found from 52 collinear starts. The list's distances and energies, per Cr, are from rougher runs with fewer k-points, on one structure close to the final one. With the two compared states relaxed and with the full k-points, this state lies 13.1 meV per Cr below parallel spins. The list leaves out further states, from −10.8 up.", "The ground state's Fermi level lies about 0.3 eV above a gap of about 0.6 eV, with 1 electron between them for every 14 atoms. It is a half-metal, with its gap in the minority spin."]}}